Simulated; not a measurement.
{"property": "capture of carriers at a defect's level", "host": "monoclinic ZrO₂", "formula": "ZrO2", "space_group": "P2_1/c", "defect": "Ti on a site of Zr", "symbol": "Ti_Zr", "level": "(-1/-2)", "series": ["Capture at the levels of Ti_Zr in monoclinic ZrO₂", "Capture at the (-1/-2) level of Ti_Zr in monoclinic ZrO₂, alone and with a neighbouring defect", "Capture at the (-1/-2) level of defects on a site of Zr in monoclinic ZrO₂", "Capture at the (-1/-2) level of Ti on a cation's site, in several hosts"], "method": "Every value is calculated by DFT, and not measured, in our plane-wave PAW DFT code. Each is under its method's name: the screened hybrid HSE06; DD-r²SCAN, which is r²SCAN with a share of 1/ε∞ = 0.206 of unscreened exact exchange; the middle-range hybrid HISS; or plain r²SCAN, whose gap is too narrow. The cell has 144 sites, on r²SCAN's lattice, with one mean-value k-point and smooth cutoffs centred on 510 eV (HSE06 and HISS) and 540 eV (DD-r²SCAN and r²SCAN). Each charge's start came from a search of many sites, shapes and spins in r²SCAN and HSE06, on an earlier build. HSE06 relaxed those starts. To find two states that a downhill path joins, one charge's structure is then given the other charge and relaxed. Each method relaxed both states at those spins, and followed each along the line through the minima, with closed shells kept unpolarised. Lower electronic states were searched for at both minima's structures, and not at the other points. The points take a looser SCF tolerance than the default, which moved a test's energy by under 0.2 meV. Where the carrier leaves its orbital on the defect, the difference of the two curves is extended as a straight line. Levels have Kumagai and Oba's correction (Phys. Rev. B 89, 195205), and count from that method's own band edges. The ions beyond the cell are added, as a second vibration that a point charge displaces, to the relaxation energies, Huang–Rhys factors, light, barriers and cross-sections. Cross-sections follow Alkauskas, Yan and Van de Walle (Phys. Rev. B 90, 075202), on each method's anharmonic curves. All take HSE06's electron–phonon coupling with the bands within 26 meV of the edge, uncorrected for the cell's charge, and a point charge's Sommerfeld factor at HSE06's harmonic mean mass. That analysis is by our own code. There is no spin–orbit coupling, dispersion term, vibrational entropy or narrowing of the gap by vibrations.", "lab_check": {"result": "This kind missed most of the marks that were set before it was compared with measurements. Only its levels passed. The figures are HSE06's, mostly for Si, Ge and GaN, and no gate oxide or silicon nitride was checked.", "levels": "Passed in HSE06 and DD-r²SCAN, and missed in the other two. 55 of 57 were found, and missed by 0.13 eV on average (10% of the gap), and by up to 0.67. DD-r²SCAN's missed by 0.13, HISS's by 0.18 and r²SCAN's by 0.28. Differences within a host missed by 0.14 eV, which is 90% of their mean size, though those over 0.2 eV had the right sign in 93% of pairs. The only three in oxides (Ga₂O₃ and ZnO) were all about 0.4 eV too shallow (34 to 71% of their depth). HSE06's gaps of GaN and AlN are 8% too narrow, and the other hybrids' 5 to 16% too wide. Oxides' gaps may be further off.", "relaxation_energies": "Missed. 20 were too large by 0.17 eV on average (53% of the measured mean), as an offset and not a factor, and the other hybrids' were larger still. In GaN about 0.07 eV of that comes from how the measured ones are defined. Changes within a host were good to 28%, and those over 0.1 eV had the right sign in 96% of pairs. Ten phonon energies were 37% too low, largely as they leave out the ions beyond the cell.", "light": "Missed. All 16 energies were too low, by 0.45 eV on average (17%; DD-r²SCAN's missed by 12% and HISS's by 11%) and by up to 1.3 in ZnO, though changes over 0.2 eV within a host all had the right sign. Ten widths in GaN were within 11% on average, but their order was unreliable.", "cross_sections": "Missed badly. 30 of 44 got a value. The 16 that release under three times their relaxation energy were off by a median factor of 10, and by up to 10⁵. The other 14 were off by a median factor of about 6,000, and by up to 10¹⁰ or more, nearly all too low, as were all 7 at attractive centres.", "barriers": "Missed. The cross-sections' own had a value for only 11, which missed by 0.02 eV on average, or as much as their size. Of the 16 classical barriers on the curves, 8 were under 0.1 eV, and the rest were 0.12 to 2.3 eV. So a high barrier or a small cross-section here doesn't show that the real capture is slow."}, "known_error": "A random sample, of 69 levels of 25 defects, was repeated in HSE06 in a cell about twice as large, at one k-point. In gaps over 2 eV the levels moved by 0.3% of the gap on average, the relaxation energies by 1.5% of their mean and the barriers by 5% of theirs. In narrower gaps those were 1.3%, 7% and 27%, the last mostly in a few cases. Cross-sections typically moved under twofold, but at worst by over 10⁵ (in Ge). By the later, fuller set of those repeats, about one in nine distances between the minima, and one in seven Huang–Rhys factors, moved by 10% or more. Searching 26 crossings in all coordinates changed their barriers by about 20% of their mean, and lowered 5 by over 0.1 eV. In a small cell, VASP's HSE06 repeated 172 sums of the two relaxation energies to 0.3% of their mean in the wider gaps, and to 0.5% in the narrower. In one more it ended in another electronic state, and was 55% higher. A barrier that rests on an extended curve is rough. Searching 61 defects again, with three times the random moves, found a lower state at 7 of their 183 stable charges (4%).", "definitions": "Q is the mass-weighted distance along the straight line from the higher charge's minimum (x = 0) to the lower's (x = 1). A charge's relaxation energy is its energy at the other's structure above its own minimum. Its phonon energy is from the cell's curvature along Q about that minimum, and its Huang–Rhys factor counts the phonons in its relaxation. A barrier on the curves is the least classical energy at which the two states meet, with the carrier at its band's edge. Tunnelling or a crossing off the line can make a real activation energy far lower, and a repulsive centre's field adds to it. Marcus's is (released − λ)²/4λ, for the mean relaxation energy λ, where the two are within twofold. A capture is inverted if it releases more than the final charge's relaxation energy. Light's energies are vertical ones, between the level and that band's edge. They're given where they lie in the gap and both charges keep the carrier on the defect, and don't show that it glows. A width is at half height, for a Gaussian. It takes one vibration along the line for all those in the cell, and so is narrower than they would give wherever soft and stiff ones both take part. A cross-section is for direct capture by many phonons alone, into one final structure, and is the coefficient over √(3kT/m), with the density-of-states mass. It leaves out capture through excited or hydrogen-like states, other vibrations, Auger capture and light, so a real one can be far larger. The carrier is taken to be in its band, though many oxides trap holes by themselves. A host's atom between the sites, with an empty site beside it, has sometimes just swung aside by about 1 Å, with its bonds whole. A small v is a vacancy.", "notes_with_values_in_HSE06_unless_they_name_another_method": ["In this host HSE06 traps a hole with no defect, about 0.18 eV from its band's edge. So a defect binds one only by as much as its level is deeper than that.", "Some of these results are doubtful; see the notes after them."], "band_gap_eV": {"HSE06": 5.29, "DD-r²SCAN": 6.01, "HISS": 6.14, "r²SCAN": 4.15}, "level_above_valence_band_eV": {"HSE06": 5.14, "DD-r²SCAN": 5.45, "HISS": 5.72, "r²SCAN": 4.24}, "distance_between_the_minima_u½Å": {"HSE06": 1.31, "DD-r²SCAN": 1.32, "HISS": 1.38, "r²SCAN": 0.99}, "longest_move_of_an_atom_Å": {"HSE06": 0.12, "DD-r²SCAN": 0.11, "HISS": 0.12, "r²SCAN": 0.08}, "part_of_each_relaxation_energy_from_ions_beyond_the_cell_eV": 0.27, "states": [{"charge": -1, "net_spin_μB": 1, "structure_in_HSE06": "One Ti lies on a 7-fold site of Zr, with 7 O at 2.03 to 2.34 Å.", "relaxation_energy_eV": {"HSE06": 0.87, "DD-r²SCAN": 0.92, "HISS": 1.03, "r²SCAN": 0.58}, "phonon_energy_meV": {"HSE06": 55, "DD-r²SCAN": 57, "HISS": 60, "r²SCAN": 51}, "Huang_Rhys_factor": {"HSE06": 14.0, "DD-r²SCAN": 14.0, "HISS": 16.0, "r²SCAN": 9.1}}, {"charge": -2, "net_spin_μB": 2, "structure_in_HSE06": "One Ti lies on a 7-fold site of Zr, with 7 O at 2.15 to 2.35 Å.", "relaxation_is_a_rough_one_from_an_extended_curve_in": "HSE06, DD-r²SCAN and r²SCAN", "relaxation_energy_eV": {"HSE06": 0.71, "DD-r²SCAN": 0.81, "HISS": 0.94, "r²SCAN": 0.47}, "phonon_energy_meV": {"HSE06": 49, "DD-r²SCAN": 52, "HISS": 55, "r²SCAN": 40}, "Huang_Rhys_factor": {"HSE06": 12.0, "DD-r²SCAN": 13.0, "HISS": 15.0, "r²SCAN": 8.0}}], "electron_capture": {"reaction": "Ti_Zr(-1) + e⁻ → Ti_Zr(-2)", "centre": "repulsive", "energy_released_eV": {"HSE06": 0.15, "DD-r²SCAN": 0.56, "HISS": 0.42, "r²SCAN": -0.09}, "barrier_rests_on_an_extended_curve_in": "DD-r²SCAN and r²SCAN", "barrier_on_the_curves_eV": {"DD-r²SCAN": 0.02, "HISS": 0.08}, "Marcus's_barrier_eV": {"HSE06": 0.13, "DD-r²SCAN": 0.03, "HISS": 0.08, "r²SCAN": 0.18}, "absorbed_light_that_frees_the_carrier_eV": {"HSE06": 1.02, "DD-r²SCAN": 1.48, "HISS": 1.45, "r²SCAN": 0.49}, "direct_multiphonon_cross_section_at_300_K_cm²": {"HSE06": 5.7e-18, "DD-r²SCAN": 2.5e-16, "HISS": 3.4e-17, "r²SCAN": 3.2e-19}, "its_range_among_the_hybrids_in_decades": 1.6, "in_HSE06": {"coupling_eV_per_u½Å": 0.079, "coupling_taken_at": "Ti_Zr(-2)", "Sommerfeld_factor_at_300_K": 0.012, "coefficient_at_300_K_cm³_per_s": 3.8e-11, "cross_section_cm²": {"150 K": 5.5e-19, "450 K": 2.3e-17}, "its_activation_energy_near_300_K_eV": 0.09}}, "hole_capture": {"reaction": "Ti_Zr(-2) + h⁺ → Ti_Zr(-1)", "centre": "attractive", "energy_released_eV": {"HSE06": 5.14, "DD-r²SCAN": 5.45, "HISS": 5.72, "r²SCAN": 4.24}, "barrier_rests_on_an_extended_curve_in": "HSE06, DD-r²SCAN, HISS and r²SCAN", "barrier_on_the_curves_eV": {"HSE06": "over 2.5", "DD-r²SCAN": "over 2.5", "HISS": "over 2.5", "r²SCAN": "over 2.5"}, "Marcus's_barrier_eV": {"HSE06": "over 2.5", "DD-r²SCAN": "over 2.5", "HISS": "over 2.5", "r²SCAN": "over 2.5"}, "emitted_light_eV": {"HSE06": 4.27, "DD-r²SCAN": 4.53, "HISS": 4.68, "r²SCAN": 3.66}, "its_width_at_0_K_eV": {"HSE06": 0.56, "DD-r²SCAN": 0.58, "HISS": 0.61, "r²SCAN": 0.49}, "doubts_on_the_cross_section": "In HSE06 the capture releases over three times its relaxation energy, where one vibration gives far too little, and other routes usually take over. An attractive centre often captures much faster through its hydrogen-like states.", "direct_multiphonon_cross_section_at_300_K_cm²": {"HSE06": "under 1e-24", "DD-r²SCAN": "under 1e-24", "HISS": "under 1e-24", "r²SCAN": "under 1e-24"}, "in_HSE06": {"coupling_eV_per_u½Å": 0.026, "coupling_taken_at": "Ti_Zr(-2)", "Sommerfeld_factor_at_300_K": 26.0}}, "agreement_between_methods": {"the_level_lies": {"in the gap's upper half": "HSE06, DD-r²SCAN and HISS", "outside the gap": "r²SCAN"}, "the_lower_barrier_on_the_curves_is": {"the electron's": "HSE06, DD-r²SCAN, HISS and r²SCAN"}, "the_electron's_capture_is": {"not inverted": "HSE06, DD-r²SCAN, HISS and r²SCAN"}, "the_hole's_capture_is": {"inverted": "HSE06, DD-r²SCAN, HISS and r²SCAN"}, "range_of_λ_among_the_hybrids_as_percent_of_its_mean": 22}, "atoms_in_HSE06": {"orbital_that_takes_the_carrier": "By Löwdin's projections at x = 0.5 and one k-point, which can make like atoms differ, it has 76% on Ti1 (mostly d), and 2% on the half of the atoms that is furthest from the defect.", "bonds_and_near_distances_that_change_most_Å_from_-1_to_-2": ["O1–Ti1 2.027 → 2.150", "O3–Ti1 2.056 → 2.175", "O2–Ti1 2.051 → 2.146", "O4–Ti1 2.175 → 2.248", "O5–Zr2 2.250 → 2.179", "Zr1–O4 2.227 → 2.160"], "columns": "atom | place at x = 0, in Å from the defect's middle | move to x = 1, in Å | moments at x = 0 and 1, in μB | Bader charges likewise", "nearest_atoms": ["Ti1 | 0.00 0.00 0.00 | 0.08 0.01 0.01 | 0.87 1.54 | 2.10 1.70", "O1 | -1.16 -1.46 0.80 | -0.03 -0.07 0.01 | 0.01 0.03 | -1.33 -1.33", "O2 | -1.68 1.15 -0.26 | -0.04 0.01 -0.01 | 0.02 0.02 | -1.32 -1.33", "O3 | -0.71 -0.64 -1.82 | -0.03 -0.04 -0.06 | 0.00 0.01 | -1.33 -1.33", "O4 | 1.61 -1.11 -0.95 | 0.10 -0.03 -0.06 | 0.01 0.03 | -1.39 -1.41", "O5 | 0.69 1.50 1.46 | 0.03 0.07 0.07 | 0.01 0.03 | -1.39 -1.39", "O6 | 1.14 1.59 -1.19 | 0.04 0.05 -0.01 | 0.01 0.02 | -1.38 -1.39", "O7 | 1.19 -1.06 1.71 | 0.05 -0.03 0.03 | 0.00 0.02 | -1.38 -1.40", "Zr1 | 2.68 0.45 -2.14 | -0.01 0.00 0.00 | 0.01 0.03 | 2.73 2.72", "Zr2 | -0.40 3.05 2.67 | 0.01 0.00 0.00 | 0.00 0.01 | 2.73 2.73"]}, "curves_in_HSE06": {"columns": "x | Q in u½Å | the cell's energy in eV above its own minimum, of Ti_Zr(-1) | of Ti_Zr(-2). Brackets mark a point that the curve leaves out, as one charge's electrons are changing their state there or before it, and a dash one that wasn't obtained.", "points": ["-1.96 | -2.57 | 2.417 | –", "-1.45 | -1.90 | 1.403 | –", "-0.96 | -1.26 | 0.609 | –", "-0.48 | -0.63 | 0.146 | (0.511)", "0.00 | 0.00 | 0.000 | (0.370)", "0.25 | 0.33 | 0.039 | 0.257", "0.50 | 0.66 | 0.153 | 0.121", "0.75 | 0.98 | 0.341 | 0.031", "1.00 | 1.31 | 0.599 | 0.000", "1.53 | 2.01 | 1.374 | 0.146", "2.08 | 2.73 | (2.461) | 0.601", "2.65 | 3.47 | – | 1.398", "3.25 | 4.26 | – | 2.596"]}, "host_crystal": {"primitive_cell_Å": ["5.1534 0.0000 -0.0098", "0.0000 5.2249 0.0000", "-0.8617 0.0000 5.2606"], "supercell_matrix": [[-1, -2, -1], [1, -2, 1], [-2, 1, 1]], "nearest_image_Å": 12.5, "means_over_directions_in_r²SCAN": {"optical_permittivity": 4.86, "static_permittivity": 20.1, "mean_longitudinal_optical_phonon_meV": 87}, "masses_of_one_band_and_valley_in_HSE06": {"electron": {"density_of_states": 3.1, "harmonic_mean": 1.4}, "hole": {"density_of_states": 3.3, "harmonic_mean": 2.6}}}, "notes_on_the_results": {"notes_with_values_in_HSE06_unless_they_name_another_method": ["In r²SCAN the level lies outside the gap, so one of the two charges would give up its carrier to a band."]}, "run_times": ["HSE06 relaxation and search for lower electronic states in our DFT code, 3 runs (144 atoms): 37 to 45 s each on one H100.", "HSE06 in our DFT code: both charges' relaxations, the points of both curves, and the searches for lower electronic states (144 atoms): 268 s on one H100.", "HSE06 relaxation of the perfect supercell, and band edges in the primitive cell, in our DFT code (144 atoms): 16 s on one H200.", "HSE06 electron–phonon couplings with the band edges in our DFT code (144 atoms): 115 s on one H100.", "DD-r²SCAN in our DFT code: both charges' relaxations, the points of both curves, and the searches for lower electronic states (144 atoms): 384 s on one H100.", "DD-r²SCAN relaxation of the perfect supercell, and band edges in the primitive cell, in our DFT code (144 atoms): 24 s on one H200.", "HISS in our DFT code: both charges' relaxations, the points of both curves, and the searches for lower electronic states (144 atoms): 331 s on one H100.", "HISS relaxation of the perfect supercell, and band edges in the primitive cell, in our DFT code (144 atoms): 33 s on one H200.", "r²SCAN in our DFT code: both charges' relaxations, the points of both curves, and the searches for lower electronic states (144 atoms): 1,329 s on 32 vCPUs (AMD EPYC 9755).", "r²SCAN relaxation of the perfect supercell, and band edges in the primitive cell, in our DFT code (144 atoms): 12 s on 32 vCPUs (AMD EPYC)."]}